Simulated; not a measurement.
{"formula": "Ti3C2", "space_group": "Fddd", "property": "relaxed structure and formation energy", "method": {"name": "r²SCAN", "program": "dft", "known_error": "On alloys and other crystals with few anions or none in our tests, it missed measured formation enthalpies by 0.05 eV per atom and volumes by 1.5% on average. Its competing phases and elements may have used one too. Put on one zero, their energies agreed within 0.13 meV per atom in nine of ten, but about one magnetic run in fifty ended in another state."}, "notes": ["A learned potential took the relaxation's first steps, and DFT finished it. No distortion of lower symmetry was looked for, except any that an order of spins or orbitals brings, so the crystal may be unstable against one.", "The hull is built from a list of measured and predicted phases of these elements, in the same method. Most of those were relaxed by a learned potential and then loosely by DFT, which in a few left the potential's cell as it was.", "In our tests the cohesive energies of 22 transition metals missed by 0.4 eV per atom on average, and a compound carries its elements' errors in proportion.", "The states at the Fermi level are averaged over about 0.1 eV.", "A label such as Ti1 counts that element's sites, in the structure's order.", "The formation energy is relative to ω-Ti (lower in r²SCAN than its usual form) and graphite."], "structure": {"origin_choice": 2, "cell": {"a": 6.094, "b": 8.679, "c": 18.344}, "sites": [["Ti", "16e", 0.3635, 0.125, 0.125], ["Ti", "32h", 0.1172, 0.3651, 0.2049], ["C", "16g", 0.125, 0.125, 0.0415], ["C", "16g", 0.125, 0.125, 0.376]], "relaxed_in": "r²SCAN", "before_relaxation": {"source": "a calculated one from the Alexandria database", "space_group": "Fddd", "origin_choice": 2, "cell": {"a": 6.109, "b": 8.698, "c": 18.391}, "sites": [["Ti", "16e", 0.3638, 0.125, 0.125], ["Ti", "32h", 0.1172, 0.3654, 0.205], ["C", "16g", 0.125, 0.125, 0.0415], ["C", "16g", 0.125, 0.125, 0.3761]]}}, "values": {"formation_energy_eV_per_atom": -0.903, "energy_above_hull_meV_per_atom": 0, "cohesive_energy_eV_per_atom": 6.76, "band_gap_eV": 0.0, "states_at_fermi_level_per_eV_per_atom": 0.33, "unenhanced_sommerfeld_coefficient_mJ_per_K2_per_mol_of_atoms": 0.78, "density_g_per_cm3": 4.59, "volume_Å3_per_atom": 12.13, "magnetic_order": "none", "dimensions_of_bonding": 3, "is_polar": false, "nearest_neighbours_Å": {"Ti–C": 2.09}, "neighbours": {"Ti1": "4 C (2 at 2.11 and 2 at 2.17 Å) and 12 Ti at 2.91 to 3.19 Å", "Ti2": "4 C at 2.09 to 2.17 Å and 12 Ti at 2.91 to 3.29 Å", "C1": "6 Ti (2 at 2.09, 2 at 2.11 and 2 at 2.17 Å)", "C2": "6 Ti (2 at 2.10, 2 at 2.14 and 2 at 2.17 Å)"}, "lowest_mixture_of_other_formulas": [{"formula": "Ti6C5", "space_group": "C2/m", "share_of_atoms": 0.55, "formation_energy_eV_per_atom": -0.984, "structure_is_from": "Alexandria"}, {"formula": "Ti2C", "space_group": "Fd-3m", "share_of_atoms": 0.45, "formation_energy_eV_per_atom": -0.747, "structure_is_from": "the Materials Project"}], "energy_above_that_mixture_meV_per_atom": -26}, "notes_on_the_results": {"notes": ["Learned potentials relaxed some other structures of this formula and put them higher, and DFT didn't calculate them. The nearest is in space group P6_3/mmc, and is estimated to lie about 110 meV per atom higher.", "The relaxed crystal is itself among the listed phases, one from Alexandria.", "No lower state came from starting with parallel spins."]}, "run_times": {"relaxation_and_ground_state": ["The learned potential PET-MAD, first guess at the structure, which DFT may not use (20 atoms): 11 s on 4 vCPUs (AMD EPYC).", "r²SCAN single point, 2 runs (20 atoms): 12 s (135 k-points, light settings) and 19 s (48 k-points, spin-polarised) on 4 vCPUs (AMD EPYC).", "r²SCAN single point, 3 runs (20 atoms): from 8 s to 10 s (both of those: 135 k-points, spin-polarised, light settings) on 16 vCPUs (AMD EPYC), summing to 28 s.", "r²SCAN relaxation (20 atoms, 144 k-points, 5 steps): 14 s on 16 vCPUs (AMD EPYC).", "r²SCAN single point with band energies (20 atoms, 189 k-points, bands at 163 k-points): 15 s on 16 vCPUs (AMD EPYC).", "Together these used 18 vCPU-minutes."]}}